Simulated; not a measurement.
{"step": "Rh(CH2CHCH2)2* + O* → Rh(CH2CHCH2)* + CH2CH(CH2)O*", "face": "Rh(100)", "about": "Part of a network of reactions for the thermal atomic layer deposition of Rh on itself. The slab was cut from the crystal at rev-vdW-DF2's lattice (a = 3.811 Å), and is 7.6 Å thick, with its lowest 60% of atoms held. In rev-vdW-DF2 its surface energy is 14% above that of the lowest face that was tried, (111). In rev-vdW-DF2's tests of this slab with Cl, CO and an adatom, a finer k-mesh than the energies' moved an energy of adsorption by up to 0.01 eV (0.6%), a wider cell (where the site was the same) by 0.007 eV (0.4%), and more held layers by 0.02 eV (1.1%), where the percentages are of those energies' mean size.", "method": "Plane-wave PAW DFT in our DFT code. rev-vdW-DF2 made the structures and vibrations, from starts that learned potentials proposed, and r²SCAN+rVV10, optB88-vdW and RPBE are single points on those structures. optB88-vdW is close kin to rev-vdW-DF2, so their agreement shows little, and RPBE has no dispersion, so it binds large fragments too weakly. A star marks what is adsorbed. Each fragment is alone in its cell on a clean face, where a film that grows is crowded and rough. Energies are electronic, with no zero-point energy unless they say so. The slab is Rh80, with its lowest 48 atoms held, in a cell of 1.16 nm² by 25 Å, with a dipole correction. Its k-mesh is 2×2 shifted for structures and 3×3 for energies, which are extrapolated from a Gaussian smearing of 0.2 eV. Each energy had a search for lower electronic states. rev-vdW-DF2's also tested for a magnet, and the other methods have spin only where it found one. Wavenumbers are with the slab held still, so by the reduced mass the stretch of a bond to one of its atoms is too low, by up to about half where that atom is much the lighter. Reactants and products are each at their lowest found, and apart, from runs that aren't among those timed here. Atoms count as bonded within 1.22 times the sum of their covalent radii plus 0.1 Å, and hollows of different stacking aren't told apart.", "search": "The learned potential PET-MAD began 64 scans, and refined the lowest. Another learned potential climbed from 32 copies of the lowest tops. DFT tried 4 of the lowest paths, and a lower one may exist. Moves between sites and conformers are taken to be faster than the step. One calculator jumped between all these structures, which is the likely cause of any warning on its trajectory's energy.", "known_errors": ["Against 15 barriers of small molecules on Ru, Rh, Ir and NiAl, derived from measurements (three are those of functionals that match molecular beams, one of them RPBE), the mean absolute error was 0.41 eV (46% of the mean size) in rev-vdW-DF2, 0.50 (55%) in r²SCAN+rVV10, 0.35 (39%) in optB88-vdW and 0.16 (18%) in RPBE. On average rev-vdW-DF2 put the 7 from the gas 0.56 eV (77%) too low, the 5 splittings on the surface 0.29 eV (31%) too low and the 3 recombinations 0.28 eV (22%) too high. In rev-vdW-DF2, 29 differences between them of over 0.2 eV (0.87 on average) were 58% off, and 86% had the right sign. So rev-vdW-DF2 missed our pass mark (0.2 eV and 25%, with differences under 50% off and 85% right in sign). RPBE met it. Trends between faces are barely tested. No measured case had a halogen, a precursor or a large ligand, or was on Mo or a silicide.", "In all 26 whole reactions that were checked against tabulated enthalpies (of metal halides, carbonyls and RuO₄), all four methods put the way from the gaseous precursor to the film too far uphill, by a mean 1.6 to 1.9 eV a molecule (47% to 57% of the mean size). Their spread doesn't show this error, and how it's shared among the steps is unknown.", "A random 162 steps were searched again on PET-MAD alone, about three times as hard and from another seed. In rev-vdW-DF2 its top was over 0.1 eV lower (about 14% of a typical barrier) in 24, and that much higher in 11. Only 10 of the lower ones were converged saddles that lead to the products, and those were at most 0.5 eV lower.", "As a test of the program alone, VASP made r²SCAN+rVV10 single points on the same structures for 1099 steps of smaller fragments without spin. Its barriers differed from our DFT code's by a mean 0.004 eV (0.6% of their mean size), and by at most 0.03."], "outcome": "On the lowest proposed path DFT couldn't converge this step's saddle, so the barrier is only an estimate, which may be too high or too low. The top is no stationary point: DFT relaxed it with its reacting coordinates held where PET-MAD's path was highest, and with springs on any other bond within the adsorbate that was about to part. ", "reaction_energy_eV": {"rev-vdW-DF2": 0.55, "r²SCAN+rVV10": 0.7, "optB88-vdW": 0.45, "RPBE": 0.45, "range": "0.25 eV, 47% of their mean size (0.25 eV without RPBE)", "signs": "agree"}, "in_rev-vdW-DF2": {"apart": {"Rh(CH2CHCH2)2*": "Rh to 4 Rh; C to 2 Rh (×2); H to 1 Rh; C to 1 Rh (×2)", "O*": "O to 4 Rh", "Rh(CH2CHCH2)*": "Rh to 4 Rh; C to 1 Rh (×2)", "CH2CH(CH2)O*": "C to 1 Rh (×2); O to 2 Rh"}, "at_the_top": {"bonds_to_the_slab_Å": {"Rh1–Rh(s)": [2.51, 2.56, 2.58, 2.62], "C2–Rh(s)": [2.1], "C7–Rh(s)": [2.1], "C15–Rh(s)": [2.12], "O18–Rh(s)": [2.0, 2.01]}, "own_bonds_Å": {"C2–C5": 1.48, "C5–C7": 1.48, "Rh1–C10": 2.11, "Rh1–C13": 2.18, "C10–C13": 1.42, "C13–C15": 1.47}, "bader_charge_e": -0.78, "bader_charges_e": {"Rh1": 0.1, "C2": -0.12, "C5": 0.17, "C7": -0.12, "C10": -0.12, "C13": -0.06, "C15": -0.14, "O18": -0.77}, "work_function_eV": {"clean": 5.37, "with_it": 4.46}, "d_band_centre_of_the_bonded_atoms_when_clean_eV": -1.69, "largest_move_of_a_slab_atom_Å": 0.16, "wavenumbers_cm-1": "395i 64 89 115 118 135 143 154 182 198 357 362 384 388 404 416 421 458 460 571 587 641 660 677 865 889 896 912 915 927 954 997 1062 1073 1084 1144 1150 1193 1297 1299 1361 1378 1387 1448 2571 2894 2918 2935 2976 2997 2998 3001 3012 3083", "structure_Å": "Rh1 0.00 0.00 1.72; C2 1.51 -4.27 2.09; H3 1.63 -3.24 2.48; H4 2.36 -4.89 2.41; C5 0.19 -4.81 2.45; H6 0.12 -5.37 3.40; C7 -0.97 -3.96 2.11; H8 -0.74 -2.90 2.36; H9 -1.91 -4.28 2.57; C10 0.78 0.50 3.62; H11 0.38 1.49 3.88; H12 0.61 -0.29 4.36; C13 1.89 0.41 2.74; H14 2.48 -0.51 2.74; C15 2.47 1.55 2.02; H16 3.61 1.49 2.01; H17 2.19 2.54 2.41; O18 0.09 -6.40 1.52; Rh(s) -1.32 -1.29 0.02; Rh(s) -1.28 1.44 0.04; Rh(s) 1.44 -1.28 0.02; Rh(s) 1.48 1.47 0.15; Rh(s) 1.47 -3.93 0.02; Rh(s) -1.27 -3.91 0.03; Rh(s) -1.31 -6.61 0.10; Rh(s) 1.47 -6.60 0.07"}}, "notes": ["Another path has a saddle in rev-vdW-DF2, at +0.75 eV from this top."], "run_times": ["a search for a fragment's poses with the learned potential PET-MAD (97 atoms): 824 s on 16 vCPUs (Intel Xeon).", "a search for a step's saddles with the learned potential PET-MAD (98 atoms): 5,286 s on 16 vCPUs (Intel Xeon).", "rev-vdW-DF2 search for a saddle and its ends in our DFT code, with the learned potential PET-MAD choosing the steps, 2 runs (98 atoms): 992 to 7,946 s each on 16 vCPUs (Intel Xeon).", "rev-vdW-DF2 relaxation of a slab in our DFT code (80 atoms): 67 s on 16 vCPUs (Intel Xeon).", "rev-vdW-DF2 single point on a slab in our DFT code, with a search for lower electronic states, 3 runs (80 to 98 atoms): 36 to 836 s each on 16 vCPUs (AMD EPYC, Intel Xeon).", "r²SCAN+rVV10 single point on a slab in our DFT code, with a search for lower electronic states, 2 runs (80 to 98 atoms): 157 to 193 s each on 16 vCPUs (AMD EPYC).", "optB88-vdW single point on a slab in our DFT code, with a search for lower electronic states, 2 runs (80 to 98 atoms): 129 to 168 s each on 16 vCPUs (Intel Xeon).", "RPBE single point on a slab in our DFT code, with a search for lower electronic states, 2 runs (80 to 98 atoms): 45 to 153 s each on 16 vCPUs (AMD EPYC, Intel Xeon).", "searches for saddles and their ends with a learned potential, and not DFT (98 atoms): 17 s on one shared H100.", "rev-vdW-DF2 force constants of an adsorbate by finite differences in our DFT code, 3 runs (98 atoms): 942 to 2,116 s each on 16 vCPUs (AMD EPYC, Intel Xeon)."]}